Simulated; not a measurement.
{"property": "hyperfine couplings of a paramagnetic defect, as ESR and ENDOR would see them", "host": "wurtzite ZnO", "formula": "ZnO", "defect": "Pd on a site of Zn", "symbol": "Pd_Zn", "charge": 1, "spin_S": "3/2", "method": "Every coupling is calculated by DFT, and not measured, in the plane-wave PAW program VASP 6.6.1 (a patched build), with the tensors as in Szász, Hornos, Marsman and Gali (Phys. Rev. B 88, 075202). Each is under its method's name: the screened hybrid HSE06; DD-PBE0, an unscreened hybrid with a share of 1/ε∞ = 0.229 of exact exchange (with ε∞ from r²SCAN in our DFT code); the meta-GGA r²SCAN; or the GGA PBEsol. With less exact exchange a trapped carrier tends to spread further. The cell has 140 sites, on r²SCAN's lattice from our DFT code, with the Γ point alone, a cutoff of 400 eV and the PAW files O, Pd_sv_GW and Zn_GW. The starting structure and the spin came from an earlier search over sites, shapes and spins, in r²SCAN and HSE06 in our DFT code. HSE06 relaxed it at that spin, aiming at forces under 0.05 eV/Å. Each method was then made self-consistent at that one structure and spin, from HSE06's orbitals. To show the one k-point's error, which is probably smaller in the hybrids, PBEsol was also run on a 2×2×2 Monkhorst–Pack mesh. The contact term includes VASP's perturbative term for the core's polarisation at O and Pd, which VASP finds with a GGA's potential in every method. It leaves out the frozen core's polarisation at Zn. No quadrupole coupling is given for Pd, as the field gradient there depends too much on the PAW file or on spin–orbit coupling. No zero-field splitting is given, since this method can't give one for spins on heavier atoms or on separate anions. The calculation is scalar-relativistic, with no spin–orbit coupling, and so has no g shift and no orbital term. It has no vibrations either. Nuclear spins, moments and abundances are from EasySpin's table, after Stone (IAEA INDC(NDS)-0658 and 0650). For Zn the quadrupole moment is from Stone's later table (INDC(NDS)-0833).", "lab_check": "For transition-metal guests' own nuclei, the method missed its check against 28 measured couplings: HSE06's median error in a coupling's size was 39%, with 8 within 30%. DD-PBE0's was 39%, r²SCAN's 51% and PBEsol's 48%. Even the 16 d³ and d⁵ ions of V to Fe, which have little orbital moment, were all too small in size in HSE06, by 30 to 57%. The 5 d⁷ and d⁸ ions of Co, Ni and Cu, whose orbital term is left out, were all too large, by 15 to 216%. For nuclei other than transition-metal guests' own, the method passed its check against 73 measured couplings of 45 centres: HSE06's median error in a coupling's size was 7%, with 65 within 30%. DD-PBE0's was 7%, r²SCAN's 10% and PBEsol's 19%. HSE06's median error in 16 measured quadrupole couplings' sizes was 8%, and 58 of 71 centres had the point group of their source's model. Signs weren't checked, and many of the measured values were read from abstracts or from others' tables. Another 8 measured centres have no finished calculation.", "known_error": "In tests in HSE06 on a few centres, the largest coupling of the atom with the most spin changed by up to 7% in a cell twice as large (5 centres, in SiC, AlN, Si₃N₄ and HfO₂), by up to 3% with a higher cutoff and finer grids (9 centres), and by under 1% when relaxed further (10). In the first two of those tests, weaker couplings changed by up to 11% and 6%. All of those were at the Γ point. For five more centres in smaller cells of InGaZnO₄, In₂O₃ and ZnO, three of them at a mean-value point, the higher cutoff and finer grids changed none by over 4%. In narrower gaps the spin reaches further, and the errors are larger: for Se⁺ in Si, in PBEsol, 512 sites on a mesh changed the nearest Si's coupling by about 20%, and a weaker one by over a factor of two. Each PAW file was tested on a few small radicals or free ions, against all-electron X2C in PySCF in the same functional, with the coupling's operator by our own code. Each isotope below has VASP's error in a for the worst test with s-like spin, and for the worst with pure p or d spin, whose a comes from polarisation alone, where there was such a test. Those errors are percentages of the all-electron HSE06 value, and a positive one lies on the side away from zero. With p or d spin, much of r²SCAN's and PBEsol's difference from HSE06 in a is this error in the core's treatment, so b and the atoms' spins compare the functionals more fairly. The field gradients weren't tested in that way. Quadrupole couplings of B, Zn, Ga, Ge and In may be somewhat off. Searching 47 defects again, with three times the random moves, found a state that was over 0.1 eV lower at 5 of their 154 stable charges (3%), all in oxides.", "definitions": "Couplings are for H = S·A·I, with the state's whole spin S, and include the sign of the isotope's magnetic moment. The isotropic part a is the contact term. The axial part b is half of the dipolar principal value of largest size, so an axial tensor has a + 2b along its axis and a − b across it. At g = 2, 28.0 MHz splits a line by 1 mT. Vzz is the electric field gradient's principal value of largest size, and η is |Vxx − Vyy|/|Vzz|. In the methods other than HSE06, b and Vzz are from the principal values whose axes lie nearest to HSE06's. An atom's spin is the net spin, in electrons, of all the space that is nearer to it than to any other atom, so a vacancy's is shared among its neighbours. The parts by angular momentum are those within its PAW sphere, which misses much of a diffuse orbital and can take in some of a neighbour's. Places are in Å from the defect's middle. They and the axes are in the Cartesian frame of the primitive cell below. A small v is a vacancy.", "notes": ["Another state, with S = 1/2, was relaxed too, and in HSE06 lies 0.21 eV above this one.", "Spin lies in the d shell of Pd. Except in high-spin d⁵ and octahedral d³, the missing orbital term can change its couplings by up to a factor of three, or even their sign."], "structure_in_HSE06": {"in_words": "One Pd lies on a 4-fold site of Zn, with 4 O at 2.03 to 2.06 Å.", "atoms_as_element_x_y_z_spin": ["Pd 0.00 0.00 0.00 1.69", "O -1.68 -0.97 -0.61 0.30", "O 0.00 1.94 -0.61 0.30", "O 1.68 -0.97 -0.61 0.30", "O 0.00 0.00 2.06 0.28"]}, "spin_on_all_atoms_by_element": {"HSE06": {"O": 1.26, "Pd": 1.69, "Zn": 0.04}, "DD-PBE0": {"O": 1.27, "Pd": 1.69, "Zn": 0.05}, "r²SCAN": {"O": 1.31, "Pd": 1.6, "Zn": 0.09}, "PBEsol": {"O": 1.34, "Pd": 1.51, "Zn": 0.15}, "PBEsol on the mesh": {"O": 1.33, "Pd": 1.51, "Zn": 0.15}}, "isotopes": {"¹⁰⁵Pd": {"I": "5/2", "γ/2π_MHz/T": -1.959, "Q_barn": 0.66, "natural_abundance_percent": 22.33, "tests_on_radicals": {"with pure d spin": {"all_electron_a_in_HSE06_MHz": 134, "VASP's_error_percent": {"HSE06": 2, "r²SCAN": 11, "PBEsol": 0}}}}, "¹⁷O": {"I": "5/2", "γ/2π_MHz/T": -5.774, "Q_barn": -0.0256, "natural_abundance_percent": 0.038, "tests_on_radicals": {"with s-like spin": {"all_electron_a_in_HSE06_MHz": -275, "VASP's_error_percent": {"HSE06": 3, "r²SCAN": 15, "PBEsol": 6}}, "with pure p spin": {"all_electron_a_in_HSE06_MHz": -58.8, "VASP's_error_percent": {"HSE06": 5, "r²SCAN": 69, "PBEsol": 19}}, "VASP's_error_in_b_in_HSE06_percent": 2}}, "⁶⁷Zn": {"I": "5/2", "γ/2π_MHz/T": 2.669, "Q_barn": 0.122, "natural_abundance_percent": 4.1, "tests_on_radicals": {"with s-like spin": {"all_electron_a_in_HSE06_MHz": 577, "VASP's_error_percent": {"HSE06": -2, "r²SCAN": -1, "PBEsol": 0}}, "VASP's_error_in_b_in_HSE06_percent": 3}}}, "about_the_shells": "No symmetry was imposed on the runs. The approximate point group has those of the crystal's operations that keep the nearby atoms within 0.07 Å (0.2 Å in a flexible network, if its bonds match), and the main spins and their couplings within 15%, in HSE06 or on a mesh if one was run. Spins and tensors are averaged over it, since the supercell and its k-point often have less symmetry than the defect. Where they split like nuclei by more than that, the group found is too low. A shell is the nuclei of one element that lie about as far from the defect's middle and whose principal values match within about 5% of the largest, by symmetry or by chance. Its values are their mean, and its place, neighbours and axis are those of one of them. Only the defect's own atoms, those with the most spin and the most strongly coupled are given, and none that lies nearly as close to the defect's image in the next cell. The values are for one frozen structure, whose spin can be gathered on fewer atoms than ESR finds. A real centre that hops or tunnels between like distortions shows their average, and one on another of the host's sites may differ.", "approximate_point_group": "C3v", "shells": [{"nucleus": "¹⁰⁵Pd", "count": 1, "role": "the defect's own and the one with the most spin in HSE06", "place_Å": "0.00 0.00 0.00", "neighbours": "4 O at 2.03 to 2.06 Å", "spin_on_each_atom": {"HSE06": 1.694, "DD-PBE0": 1.685, "r²SCAN": 1.599, "PBEsol": 1.508, "PBEsol on the mesh": 1.515}, "spin_in_its_sphere_in_HSE06": {"s": -0.008, "p": 0.034, "d": 1.562, "f": 0.002}, "isotropic_a_MHz": {"HSE06": 99.7, "DD-PBE0": 97.6, "r²SCAN": 87.8, "PBEsol": 46.7, "PBEsol on the mesh": 47.0}, "core's_part_of_a_in_HSE06_MHz": 19.9, "axial_b_MHz": {"HSE06": 1.9, "DD-PBE0": 1.88, "r²SCAN": 1.49, "PBEsol": 1.36, "PBEsol on the mesh": 1.45}, "principal_values_in_HSE06_MHz": [104, 97.8, 97.8], "axis_of_b_in_HSE06": "0.00 0.00 1.00"}, {"nucleus": "¹⁷O", "count": 1, "place_Å": "0.00 0.00 2.06", "from_the_nearest_atom_with_the_most_spin_Å": 2.06, "neighbours": "3 Zn at 2.01 Å and 1 Pd at 2.06 Å", "spin_on_each_atom": {"HSE06": 0.282, "DD-PBE0": 0.282, "r²SCAN": 0.281, "PBEsol": 0.279, "PBEsol on the mesh": 0.279}, "spin_in_its_sphere_in_HSE06": {"s": 0.01, "p": 0.239}, "isotropic_a_MHz": {"HSE06": -24.3, "DD-PBE0": -23.7, "r²SCAN": -28.6, "PBEsol": -19.5, "PBEsol on the mesh": -19.3}, "core's_part_of_a_in_HSE06_MHz": 13.3, "axial_b_MHz": {"HSE06": -11.6, "DD-PBE0": -11.6, "r²SCAN": -10.9, "PBEsol": -9.85, "PBEsol on the mesh": -9.98}, "principal_values_in_HSE06_MHz": [-47.5, -12.6, -12.6], "axis_of_b_in_HSE06": "0.00 0.00 1.00", "quadrupole_coupling_eQVzz/h_MHz": {"HSE06": -3.62, "DD-PBE0": -3.57, "r²SCAN": -3.1, "PBEsol": -2.87, "PBEsol on the mesh": -2.9}, "η_in_HSE06": 0.0}, {"nucleus": "¹⁷O", "count": 3, "place_Å": "1.68 -0.97 -0.61", "from_the_nearest_atom_with_the_most_spin_Å": 2.03, "neighbours": "3 Zn at 2.01 to 2.02 Å and 1 Pd at 2.03 Å", "spin_on_each_atom": {"HSE06": 0.301, "DD-PBE0": 0.301, "r²SCAN": 0.298, "PBEsol": 0.292, "PBEsol on the mesh": 0.292}, "spin_in_its_sphere_in_HSE06": {"s": 0.01, "p": 0.256}, "isotropic_a_MHz": {"HSE06": -22.6, "DD-PBE0": -21.9, "r²SCAN": -26.6, "PBEsol": -16.2, "PBEsol on the mesh": -16.7}, "core's_part_of_a_in_HSE06_MHz": 14.3, "axial_b_MHz": {"HSE06": -11.6, "DD-PBE0": -11.5, "r²SCAN": -10.6, "PBEsol": -9.3, "PBEsol on the mesh": -9.41}, "principal_values_in_HSE06_MHz": [-45.7, -12.2, -9.84], "axis_of_b_in_HSE06": "0.82 -0.48 -0.30", "quadrupole_coupling_eQVzz/h_MHz": {"HSE06": -3.71, "DD-PBE0": -3.66, "r²SCAN": -3.11, "PBEsol": -2.75, "PBEsol on the mesh": -2.81}, "η_in_HSE06": 0.15}, {"nucleus": "⁶⁷Zn", "count": 6, "place_Å": "1.63 -2.86 0.05", "from_the_nearest_atom_with_the_most_spin_Å": 3.3, "neighbours": "4 O at 1.95 to 2.01 Å", "spin_on_each_atom": {"HSE06": 0.005, "DD-PBE0": 0.005, "r²SCAN": 0.009, "PBEsol": 0.013, "PBEsol on the mesh": 0.013}, "spin_in_its_sphere_in_HSE06": {"s": -0.001, "p": -0.001, "d": 0.007}, "isotropic_a_MHz": {"HSE06": -1.95, "DD-PBE0": -1.89, "r²SCAN": -2.32, "PBEsol": -1.52, "PBEsol on the mesh": -1.22}, "axial_b_MHz": {"HSE06": -0.31, "DD-PBE0": -0.33, "r²SCAN": -0.44, "PBEsol": -0.51, "PBEsol on the mesh": -0.51}, "principal_values_in_HSE06_MHz": [-2.58, -1.8, -1.46], "axis_of_b_in_HSE06": "0.47 0.28 0.84", "quadrupole_coupling_eQVzz/h_MHz": {"HSE06": 8.37, "DD-PBE0": 8.38, "r²SCAN": 8.23, "PBEsol": 8.17, "PBEsol on the mesh": 8.12}, "η_in_HSE06": 0.3}, {"nucleus": "⁶⁷Zn", "count": 3, "place_Å": "1.64 -0.95 -2.63", "from_the_nearest_atom_with_the_most_spin_Å": 3.24, "neighbours": "4 O at 1.95 to 2.02 Å", "spin_on_each_atom": {"HSE06": 0.003, "DD-PBE0": 0.003, "r²SCAN": 0.005, "PBEsol": 0.009, "PBEsol on the mesh": 0.009}, "spin_in_its_sphere_in_HSE06": {"s": -0.001, "p": -0.001, "d": 0.005}, "isotropic_a_MHz": {"HSE06": -1.9, "DD-PBE0": -1.85, "r²SCAN": -2.18, "PBEsol": -1.63, "PBEsol on the mesh": -1.39}, "axial_b_MHz": {"HSE06": 0.19, "DD-PBE0": 0.2, "r²SCAN": 0.26, "PBEsol": 0.32, "PBEsol on the mesh": 0.32}, "principal_values_in_HSE06_MHz": [-2.23, -1.95, -1.51], "axis_of_b_in_HSE06": "0.30 -0.18 0.94", "quadrupole_coupling_eQVzz/h_MHz": {"HSE06": 10.4, "DD-PBE0": 10.4, "r²SCAN": 10.1, "PBEsol": 9.92, "PBEsol on the mesh": 9.89}, "η_in_HSE06": 0.36}, {"nucleus": "⁶⁷Zn", "count": 3, "place_Å": "0.00 1.91 2.68", "from_the_nearest_atom_with_the_most_spin_Å": 3.29, "neighbours": "4 O at 1.96 to 2.01 Å", "spin_on_each_atom": {"HSE06": 0.003, "DD-PBE0": 0.003, "r²SCAN": 0.006, "PBEsol": 0.009, "PBEsol on the mesh": 0.009}, "spin_in_its_sphere_in_HSE06": {"s": -0.001, "d": 0.004}, "isotropic_a_MHz": {"HSE06": -1.64, "DD-PBE0": -1.58, "r²SCAN": -1.79, "PBEsol": -1.09, "PBEsol on the mesh": -0.99}, "axial_b_MHz": {"HSE06": -0.24, "DD-PBE0": -0.25, "r²SCAN": -0.32, "PBEsol": -0.37, "PBEsol on the mesh": -0.37}, "principal_values_in_HSE06_MHz": [-2.11, -1.6, -1.19], "quadrupole_coupling_eQVzz/h_MHz": {"HSE06": 7.69, "DD-PBE0": 7.7, "r²SCAN": 7.52, "PBEsol": 7.48, "PBEsol on the mesh": 7.47}, "η_in_HSE06": 0.11}, {"nucleus": "¹⁷O", "count": 6, "place_Å": "3.25 -3.74 -0.59", "from_the_nearest_atom_with_the_most_spin_Å": 4.99, "neighbours": "4 Zn at 1.95 to 1.98 Å", "spin_on_each_atom": {"HSE06": 0.008, "DD-PBE0": 0.008, "r²SCAN": 0.011, "PBEsol": 0.013, "PBEsol on the mesh": 0.012}, "spin_in_its_sphere_in_HSE06": {"p": 0.007}, "isotropic_a_MHz": {"HSE06": -0.76, "DD-PBE0": -0.75, "r²SCAN": -1.06, "PBEsol": -0.88, "PBEsol on the mesh": -1.17}, "core's_part_of_a_in_HSE06_MHz": 0.38, "axial_b_MHz": {"HSE06": -0.53, "DD-PBE0": -0.54, "r²SCAN": -0.72, "PBEsol": -0.8, "PBEsol on the mesh": -0.73}, "principal_values_in_HSE06_MHz": [-1.81, -0.25, -0.22], "axis_of_b_in_HSE06": "-0.63 0.77 0.10", "quadrupole_coupling_eQVzz/h_MHz": {"HSE06": -0.27, "DD-PBE0": -0.27, "r²SCAN": -0.31, "PBEsol": -0.33, "PBEsol on the mesh": -0.32}, "η_in_HSE06": 0.28}, {"nucleus": "¹⁷O", "count": 3, "place_Å": "0.00 1.86 4.64", "from_the_nearest_atom_with_the_most_spin_Å": 5.0, "neighbours": "4 Zn at 1.96 to 1.97 Å", "spin_on_each_atom": {"HSE06": 0.006, "DD-PBE0": 0.006, "r²SCAN": 0.009, "PBEsol": 0.011, "PBEsol on the mesh": 0.01}, "spin_in_its_sphere_in_HSE06": {"p": 0.006}, "isotropic_a_MHz": {"HSE06": -0.68, "DD-PBE0": -0.68, "r²SCAN": -0.96, "PBEsol": -0.98, "PBEsol on the mesh": -1.12}, "core's_part_of_a_in_HSE06_MHz": 0.3, "axial_b_MHz": {"HSE06": -0.44, "DD-PBE0": -0.45, "r²SCAN": -0.57, "PBEsol": -0.64, "PBEsol on the mesh": -0.6}, "principal_values_in_HSE06_MHz": [-1.57, -0.24, -0.24], "axis_of_b_in_HSE06": "0.00 0.51 0.86", "quadrupole_coupling_eQVzz/h_MHz": {"HSE06": -0.19, "DD-PBE0": -0.19, "r²SCAN": -0.2, "PBEsol": -0.21, "PBEsol on the mesh": -0.18}, "η_in_HSE06": 0.48}], "agreement_between_methods": {"about": "Each is against HSE06. The overlap is 1 − Σ|s − s′|/Σ(|s| + |s′|) over all atoms, and is 1 where their spins are the same. The counts and the mean are over the shells above that have a principal value of 5 MHz or more in HSE06, and the mean is of the changes' sizes, in the principal value whose axis lies nearest to that of HSE06's largest. DD-PBE0 has nearly HSE06's share of exact exchange in this host, so their agreement is little test.", "DD-PBE0": {"overlap_of_the_atoms'_spins": 1.0, "shells_with_the_same_sign_of_a": "3 of 3", "same_strongest_shell": true, "mean_change_in_the_largest_principal_value_percent": 2}, "r²SCAN": {"overlap_of_the_atoms'_spins": 0.97, "shells_with_the_same_sign_of_a": "3 of 3", "same_strongest_shell": true, "mean_change_in_the_largest_principal_value_percent": 8}, "PBEsol": {"overlap_of_the_atoms'_spins": 0.93, "shells_with_the_same_sign_of_a": "3 of 3", "same_strongest_shell": true, "mean_change_in_the_largest_principal_value_percent": 31}}, "host_crystal": {"space_group": "P6_3mc", "primitive_cell_Å": ["3.2354 0.0000 0.0000", "-1.6177 2.8020 0.0000", "0.0000 0.0000 5.2115"], "supercell_matrix": [[2, 4, -1], [1, -3, -1], [-4, -3, -1]], "nearest_image_Å": 12.4}, "run_times": ["a rough start in PBEsol or PBEsol+U, an HSE06 relaxation, and the couplings in HSE06 and then in the three other methods, and in PBEsol on a mesh, in VASP (140 atoms): 5,056 s on 32 vCPUs (AMD EPYC).", "a rough start in PBEsol or PBEsol+U and an HSE06 relaxation of the other state, in VASP (140 atoms): 1,895 s on 32 vCPUs (AMD EPYC)."]}